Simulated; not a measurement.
{"formula": "YFeSbO6", "space_group": "P312", "property": "Mössbauer parameters", "of": {"nucleus": "121Sb"}, "method": {"name": "r²SCAN", "program": "dft", "known_error": "In our tests its isomer shifts missed 16 measured ones by 0.5 mm/s on average, and its quadrupole couplings missed 83 measured ones of various elements, three of them Sb's, by 10% in the median."}, "notes": ["The parameters are for atoms at rest. Velocities are for the γ ray of 37.13 keV. They are calculated without the U, on the structure and in the magnetic order that r²SCAN+U gave. The coupling is eQVzz, for the ground level's tabulated quadrupole moment Q of −543 mb (Stone, IAEA, INDC(NDS)-0833, 2021).", "The hyperfine field rests on the calculated magnetic order, leaves out its orbital and dipolar parts, and isn't given as a value. At Sb in Pd₂MnSb it was 15% too large (Phys. Rev. C 13, OSTI 7362589).", "The isomer shift is against InSb, from the density at the nucleus by a straight line that is fitted to the measured shifts of 16 sites. In our tests that line put InSb itself at +0.47 mm/s, and not at zero. How well it ranks similar crystals hasn't been tested.", "Spin–orbit coupling is left out, which can move the gradients at and beside Sb. In our tests it moved some heavy elements' by next to nothing, and Bi's in Bi₂Se₃ by over half.", "The gradients are those of the magnetic state, whose order, uneven filling of the orbitals or slight distortion can give a site a gradient or an asymmetry that the structure's symmetry forbids.", "The remaining notes are on the crystal's structure and ground state.", "In our tests on oxides, the gap in r²SCAN with a U missed measured ones by 0.5 eV on average, and was about as often too wide as too narrow.", "r²SCAN+U can choose the wrong magnetic order, or give one to a crystal that really has none."], "caution": "The crystal's structure or ground state is in some doubt; see the notes after the results.", "values": {"sites": {"Sb": {"isomer_shift_mm_per_s": 8.01, "quadrupole_coupling_mm_per_s": -3.36, "Vzz_1e21_V_per_m2": 7.65, "asymmetry": 0.07, "Vzz_axis": "at 84° to its shortest bond (to O)", "contact_hyperfine_field_T": null}}}, "structure": {"cell": {"a": 5.123, "c": 4.897}, "sites": [["Y", "1a", 0, 0, 0], ["Fe", "1d", "1/3", "2/3", 0.5], ["Sb", "1f", "2/3", "1/3", 0.5], ["O", "6l", 0.0048, 0.3647, 0.279]], "relaxed_in": "r²SCAN+U (U = 2.5 eV on Fe)", "starting_structure": "a calculated one, made by putting other elements into a structure from the Materials Project or the Crystallography Open Database and relaxing it with the learned potential PET-OMat"}, "ground_state": {"method": "r²SCAN+U", "program": "dft", "energy_above_hull_meV_per_atom": 80, "magnetic_order": "ferromagnetic", "kind_of_order_is_decided_in_this_method": false}, "notes_on_the_results": {"notes": ["At Sb the calculation gives a contact hyperfine field of +6.6 T, counted as positive along the crystal's net spin moment.", "By Löwdin's projections, Sb's valence shell holds 0.98 s and 1.78 p electrons, of which the p orbital along the axis of Vzz holds 0.59 electrons, and the two across it 0.60 each on average. These counts move charge from anions to cations, so they compare only between sites with like neighbours, and to about 0.03 electron. In our tests an imbalance of under 0.2 electron followed the gradient poorly. In a few test crystals an s electron was worth about −19 mm/s of shift, and a p electron +1.", "The remaining notes are on the crystal's structure and ground state.", "The magnetic order is undecided, since the lowest states are too close to rank with confidence.", "A distortion to a lower symmetry strains the crystal by up to 2.8% and shifts atoms by up to 0.08 Å, which is averaged out in the structure that is given.", "The electrons with a U may settle in several states, and this is the lowest that a search found in this cell."]}, "run_times": {"this_property": ["r²SCAN single point (9 atoms, 96 k-points, spin-polarised): 26 s on 4 vCPUs (AMD EPYC).", "r²SCAN single point, 2 runs (9 atoms, 360 k-points, spin-polarised): 26 to 29 s each on 16 vCPUs (AMD EPYC).", "r²SCAN single point with electric field gradients (9 atoms, 360 k-points, spin-polarised): 19 s on 16 vCPUs (AMD EPYC).", "Together these used 21 vCPU-minutes."]}}